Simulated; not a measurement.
{"film": "amorphous In–Ga–Zn oxide (In:Ga:Zn = 2:1:3)", "defect": "one H in an oxygen vacancy", "method": "Plane-wave PAW DFT in VASP 6.6.1, with the potentials In_d, Ga_d_GW, Zn, O and H, at 450 eV, in a periodic amorphous cell of about 72 metal atoms, made self-consistent at the one k-point (¼, ¼, ¼). Each run begins with a rough one in PBEsol, which in a charged cell gives a BRMIX warning, as it starts from neutral atoms. Every run is a single point at a structure that r²SCAN relaxed in our DFT code, in a cell that a learned potential had quenched. A defect's structure is a minimum from a search about one site. It needn't be the lowest there, nor its charge the stable one. The cell has one defect for about 100 O, and a uniform background cancels any charge. Its O are matched to the perfect film's by the least movement, which also names any vacant site, and a distance from the defect is from the nearest of that site and its H. r²SCAN and LAK are meta-GGAs, and HSE06 is a screened hybrid. A quadrupole coupling, as NMR sees it, is C_Q = eQV_zz/h, where V_zz is the largest principal value in size of the electric field gradient at the nucleus, with the atoms at rest and no spin. η is that tensor's asymmetry, from 0 to 1, and near 1 the sign of C_Q means little. Q is 2.85783 for ²H, −25.58 for ¹⁷O, 772 for ¹¹⁵In, 107 for ⁷¹Ga and 122 for ⁶⁷Zn, in mb (Pyykkö, Mol. Phys. 116, 1328, 2018), the last good to 8%. The cores are frozen, so their polarisation is left out. The atoms described are any H, any hydroxyl's O, the nearest metal to any H on metal and, where electrons are trapped, the nearby metal or pair of metals whose spheres gain most s electrons in r²SCAN. Beside an H, those must also match the metals that hold the electrons in our DFT code. If that leaves no O or no metal, the most changed one is added, which is that within 4 Å whose 1s level the defect moves most, up or down. In, Ga and Zn count as bonded to O within 2.65, 2.35 and 2.5 Å, and to H within 2.45, 2.2 and 2.25, and H to O within 1.3.", "film's_making": "The film is modelled by 7 cubic, periodic and stoichiometric cells of 162 atoms, with no surface and no hydrogen of their own. A learned potential cooled each from a melt, at 10 K/ps from 1,900 to 700 K, at no pressure. 3 more of this film's cells were dropped for beginning to crystallise. r²SCAN relaxed the cells to zero pressure, though a cube keeps a shear stress of about 1 GPa, and aged them: it put a vacancy (neutral, and +2) or a proton at each O, or a hydride beside each metal atom, relaxed, undid that and relaxed again, and kept any form that was over 0.04 eV lower with no O–O or metal–metal bond. A wider search can still find lower ones. A sputtered or ALD film isn't made so, and its structure may differ.", "known_errors": "Against PySCF's r²SCAN with all electrons in 11 small molecules, the gradients at In, Ga and Zn were on average 10 to 12% too small with the usual potentials, and 2 to 4% with semicore ones, which free the next s and p shells. With either they were about 4% too small at O, and 3% too large at H. In four cells of amorphous InGaZnO₄, semicore potentials raised In's by 10%, Ga's by 9% and Zn's by 4%. No value here is corrected for that. In five defects' cells with the usual potentials, a cutoff of 600 eV or four k-points moved an element's in r²SCAN by under 1% on average. No larger cell was tried, and no second code has repeated a film.", "lab_check": "Against seven measured couplings of Zn, Ga and O in crystalline oxides and hydroxides, r²SCAN's median miss was 20%, which misses our bar of 15%, LAK's 20% and HSE06's 18%. r²SCAN's were 20 to 26% too small at three Ga, 43% at the one Zn, and up to 17% too large at three O. With semicore potentials, which we tried afterwards, its median miss was 18%. We found none at In or H, or in a film.", "series": "Quadrupole couplings: single H atoms in oxygen vacancies in amorphous In–Ga–Zn oxide (In:Ga:Zn = 2:1:3)", "cell": {"name": "cell 3, site 135", "atoms_with_no_defect": "In24 Ga12 Zn36 O90", "side_Å": 12.69, "film's_density_g/cm³": 6.06}, "charge": "+1", "hydrogen_is": "H on metal", "metals_about_the_vacant_site_in_the_perfect_film": "In4", "atoms_within_4_Å_of_the_defect_or_described_below,_by_their_numbers_in_this_cell,_xyz_in_Å": "the vacant site: -0.16 0.22 -0.24; H 161: 0.00 0.00 0.00; In 2: 1.66 0.87 0.61; In 14: -1.15 -1.50 0.77; O 87: -0.96 1.52 -2.13; In 6: -0.01 -0.52 -2.56; O 155: -0.21 -2.23 -1.16; O 101: 0.18 2.48 1.03; O 88: 2.38 -1.19 0.61; In 20: -1.30 2.71 -0.41; Zn 38: -0.55 1.42 2.50; O 83: -2.93 -0.80 -0.20; O 136: -1.79 -0.12 2.36; O 144: 1.13 0.42 2.73; O 109: 1.94 2.26 -1.07; Zn 71: 1.77 -2.44 -0.80; O 139: 0.11 -2.58 2.00; O 102: 2.11 -0.97 -2.33; Zn 63: -3.31 0.64 1.14; O 157: -2.84 2.42 0.85; In 18: 0.81 2.64 -2.79; Zn 56: -3.23 -0.59 -2.11; In 3: 1.77 -1.66 2.89; O 77: -1.81 -1.06 -3.42", "nuclei": [{"nucleus": "²H of atom 161", "is": "an H on metal", "neighbours_(and_how_many_O_each_metal_has)": "In at 1.97 Å (5 O), In at 2.04 Å (5 O); nearest O at 2.52 and 2.69 Å", "C_Q_MHz": {"r²SCAN": 0.037, "LAK": 0.039, "HSE06": 0.038}, "η": {"r²SCAN": 0.35, "LAK": 0.34, "HSE06": 0.36}}, {"nucleus": "¹⁷O of atom 87", "is": "the most changed O within 4 Å", "neighbours_(and_how_many_O_each_metal_has)": "Zn at 1.99 Å (4 O), In at 2.12 Å (4 O), In at 2.19 Å (6 O), In at 2.29 Å (5 O)", "from_the_defect_Å": 2.43, "in_the_perfect_film": "Zn at 1.90 Å (4 O), In at 2.08 Å (5 O), In at 2.15 Å (6 O), In at 2.28 Å (6 O)", "moved_from_there_Å": 0.23, "in_the_perfect_film_in_r²SCAN": {"C_Q_MHz": 1.54, "η": 0.26}, "C_Q_MHz": {"r²SCAN": -2.04, "LAK": 1.97, "HSE06": -2.16}, "η": {"r²SCAN": 0.98, "LAK": 0.98, "HSE06": 0.89}}, {"nucleus": "¹¹⁵In of atom 2", "is": "the nearest metal to an H on metal", "neighbours": "O at 2.13, 2.19, 2.19, 2.22 and 2.23 Å; H at 1.97 Å; nearest metal Zn at 2.96 Å", "from_the_defect_Å": 1.97, "in_the_perfect_film": "O at 2.13, 2.15, 2.19, 2.22, 2.24 and 2.25 Å; nearest metal Zn at 2.96 Å", "moved_from_there_Å": 0.05, "in_the_perfect_film_in_r²SCAN": {"C_Q_MHz": 153, "η": 0.82}, "C_Q_MHz": {"r²SCAN": 167, "LAK": 165, "HSE06": 175}, "η": {"r²SCAN": 0.42, "LAK": 0.43, "HSE06": 0.39}}], "other_atoms_within_4_Å": {"columns": "the atom (and its neighbours), its distance from the defect in Å, C_Q in MHz in the perfect film in r²SCAN, the same here in r²SCAN, LAK and HSE06, and η here in r²SCAN", "rows": ["In 14 (5 O and 1 H, was 6 O) 2.04 -199 -232 -231 -247 0.74", "In 6 (5 O, was 6 O) 2.44 -141 332 328 350 0.47", "O 155 (In2Zn2) 2.52 1.69 -1.71 -1.60 -1.81 0.80", "O 101 (In2Zn2) 2.61 2.21 2.58 2.38 2.69 0.77", "O 88 (In2GaZn) 2.73 2.84 2.84 2.71 2.91 0.63", "In 20 (4 O, was 5 O) 2.75 -216 -298 -294 -318 0.82", "Zn 38 (4 O) 2.93 25.2 21.9 22.4 22.1 0.34", "O 83 (InZn3) 2.95 -1.83 1.92 1.79 2.04 0.81", "O 136 (In2Zn2) 2.97 -3.66 -3.63 -3.46 -3.82 0.31", "O 144 (In2Zn2) 2.98 2.74 2.89 2.70 3.07 0.49", "O 109 (In2Zn2) 3.05 -2.60 2.56 2.40 2.71 0.92", "Zn 71 (5 O) 3.12 10.0 8.9 9.2 9.1 0.53", "O 139 (In2Zn) 3.27 4.32 4.59 4.30 4.81 0.55", "O 102 (InZn3) 3.29 -3.52 -3.85 -3.69 -4.01 0.36", "Zn 63 (4 O) 3.46 -27.7 -26.0 -26.1 -27.2 0.60", "O 157 (InZn2) 3.63 4.69 5.32 5.09 5.44 0.83", "In 18 (6 O) 3.65 221 232 231 243 0.46", "Zn 56 (4 O) 3.68 21.0 19.4 19.8 19.8 0.72", "In 3 (6 O) 3.77 140 140 140 148 0.93", "O 77 (In2Zn) 3.81 4.93 4.66 4.38 4.85 0.45"]}, "run_times": ["r²SCAN ground state, with core levels and field gradients, in VASP, 2 runs (162 atoms): 637 to 770 s each on 16 vCPUs (AMD EPYC, Intel Xeon).", "LAK ground state, with core levels and field gradients, in VASP (162 atoms): 841 s on 16 vCPUs (AMD EPYC).", "HSE06 ground state, with core levels and field gradients, in VASP (162 atoms): 4,208 s on 16 vCPUs (AMD EPYC)."]}